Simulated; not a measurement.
{"formula": "In6Al7", "space_group": "R-3m", "property": "orbital make-up of the electronic states", "method": {"name": "r²SCAN, with Löwdin's projections of the states", "program": "our DFT code", "known_error": "In our tests on 61 crystals, our DFT code and VASP agreed within 0.05 eV on a centre and 1 point on a share nine times in ten, but another choice of orbitals often changes a share by 10 to 60% of itself, and typically moves a centre by 0.1 eV, or by 0.3 for an early metal's d and 0.7 for a metal's p."}, "notes": ["Our DFT code projects the states on free atoms' orbitals, made orthogonal by Löwdin's method, and our own script averages over energy, so counts and shares are approximate.", "A shell's centre is the mean energy of the middle 80% of its filled states, over all its element's atoms, and its marks are the means around their 10% and 90% points. Its count includes its share of the bonds, so a formally empty shell has one too.", "Energies are from the Fermi level, and states are counted down to −17 eV. A shell may have gaps between its marks, so its centre is a mean and needn't be a level. Weight in a distant band can pull a mark far out, and the centre too.", "Densities of states are of both spins, and are converged to about 5%, except beside narrow peaks and in dips. Those at the Fermi level are averaged over about 0.1 eV, so beside a steep edge they take in its tail.", "The rest of the states lies in shells that aren't named, such as most elements' outer s, or in no orbital, as between the atoms.", "These states are calculated without spin–orbit coupling, which would split In 5p."], "structure": {"cell": {"a": 5.594, "c": 30.057}, "sites": [["In", "6c", 0, 0, 0.1658], ["In", "6c", 0, 0, 0.3429], ["In", "6c", 0, 0, 0.4494], ["Al", "3a", 0, 0, 0], ["Al", "18h", 0.1665, 0.8335, 0.744]], "relaxed_in": "r²SCAN", "starting_structure": "a calculated one from the Alexandria database"}, "values": {"filled_shells": {"In 5s": {"electrons_per_atom": 1.2, "centre_eV": -4.46, "lower_mark_eV": -8.8, "upper_mark_eV": -0.9}, "In 5p": {"electrons_per_atom": 1.7, "centre_eV": -3.91, "lower_mark_eV": -8.6, "upper_mark_eV": -0.6}, "Al 3p": {"electrons_per_atom": 2.0, "centre_eV": -4.3, "lower_mark_eV": -8.5, "upper_mark_eV": -0.8}}, "states_at_the_fermi_level_per_eV_per_atom": 0.39, "mean_states_per_eV_per_atom_in_ranges_from_the_fermi_level": {"−1.5 to 0 eV": 0.4, "−0.3 to 0 eV": 0.42, "0 to 0.3 eV": 0.41, "0 to 1.5 eV": 0.43}, "shares_at_the_fermi_level_percent": {"Al 3p": 33, "In 5p": 31, "In 5s": 15, "the rest": 22}, "states_at_the_fermi_level_per_eV_per_atom_of_its_element": {"In 5s": 0.13, "In 5p": 0.26, "Al 3p": 0.24}}, "ground_state": {"method": "r²SCAN", "program": "our DFT code", "energy_above_hull_meV_per_atom": 138, "magnetic_order": "none"}, "notes_on_the_results": {"notes": ["Within 1.5 eV of the Fermi level the density of states, per eV and atom and averaged over about 0.1 eV, is highest (0.47) at +0.75 eV. Within 1.5 eV of the Fermi level it is lowest (0.37) at −0.60 eV."]}, "run_times": {"this_property": ["Our DFT code, r²SCAN single point with density of states (13 atoms, 8×8×8 k-mesh, 14×14×14 k-mesh for the density of states): 21 s on 16 vCPUs (AMD EPYC)."]}}